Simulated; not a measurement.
{"formula": "Cr3NiRh4", "space_group": "I4/mmm", "property": "magnetic ground state among collinear orders", "method": {"name": "r²SCAN", "program": "dft", "known_error": "On metals of V to Ni other than oxides and halides in our tests, it told rightly whether a magnet has a net moment or is an antiferromagnet in 82 of 96, made strong magnets' net moments 14% too large on average, and gave moments to 13 of 22 that have no magnetic order. Its competing phases and elements may have used any of our builds. Put on one zero, their energies agreed within 0.13 meV per atom in nine of ten, but about one magnetic run in fifty ended in another state."}, "notes": ["The moments are spins alone, and a site's is that within a sphere whose radius is about 0.4 of its atom's shortest bond.", "A label such as Cr1 counts that element's sites, in the structure's order.", "r²SCAN puts the magnetic metals Cr, Fe and Co too low in energy beside many of their compounds, so one that has been made can seem unstable, most of all where that element is among its competing phases.", "Plain r²SCAN's moments in the antiferromagnetic metals that we tested were about right where the measured ones are large, but 1 to 2 μB too high where those are about 2 μB or less. Plain r²SCAN also gives moments, small or large, to many metals that have no magnetic order.", "r²SCAN's large moments on Cr made several metals' volumes over 5% too large in our tests."], "caution": "Some of these results are doubtful; see the notes after them.", "values": {"magnetic_order": "antiferromagnetic", "kind_of_order_is_decided_in_this_method": true, "net_moment_μB_per_formula_unit": 0.0, "site_moments_μB": {"Cr1": [2.7, -2.7], "Cr2": [2.77, -2.77], "Ni": [0.59, -0.59], "Rh": [0.17, -0.17]}, "list_of_orders": [{"order": "the ground state's order (spins opposed in all of the Cr2–Cr2 pairs at 2.74 Å, none of the Cr1–Cr2 pairs at 3.55 Å and none of the Cr1–Cr1 pairs at 3.88 Å)", "energy_meV_per_magnetic_atom": -118}, {"order": "spins opposed in half of the Cr2–Cr2 pairs at 2.74 Å, all of the Cr1–Cr2 pairs at 3.55 Å and all of the Cr1–Cr1 pairs at 3.88 Å", "energy_meV_per_magnetic_atom": -112}, {"order": "spins opposed in all of the Cr2–Cr2 pairs at 2.74 Å, half of the Cr1–Cr2 pairs at 3.55 Å and none of the Cr1–Cr1 pairs at 3.88 Å", "energy_meV_per_magnetic_atom": -100}, {"order": "parallel spins on Cr1 and Cr2 with Ni opposed", "energy_meV_per_magnetic_atom": 0}]}, "structure": {"cell": {"a": 3.8, "c": 14.576}, "sites": [["Cr", "2a", 0, 0, 0], ["Cr", "4e", 0, 0, 0.2506], ["Ni", "2b", 0, 0, 0.5], ["Rh", "8g", 0, 0.5, 0.1227]], "relaxed_in": "r²SCAN", "starting_structure": "a calculated one from the Alexandria database"}, "ground_state": {"method": "r²SCAN", "program": "dft", "energy_above_hull_meV_per_atom": 28}, "notes_on_the_results": {"notes": ["By their coarse meshes of k-points, the list's energies can be several meV off.", "Spins are opposed in all of the Cr1–Ni pairs at 2.69 Å and in all of the Cr2–Cr2 pairs at 2.69 Å. The spins form alternating (100) layers, 1.9 Å apart.", "This is the lowest state found from 11 collinear starts. The list's distances and energies, per Cr or Ni atom, are from rougher runs with fewer k-points, on the structure relaxed from parallel spins. With the two compared states relaxed and with the full k-points, this state lies 144 meV per Cr or Ni atom below the state whose large Cr spins are parallel. The list leaves out further states, from −64 up."]}}